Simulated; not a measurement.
{"series": "on several surfaces: first SiHCl₃ binds at X–H and loses Cl as HCl; and in this step N₂H₄ replaces the grafted group's Cl with NHNH₂, releasing HCl", "what_changes": "the surface", "about": "These values are gathered from the members' own records, and the series may have further members that aren't given here. A pair of members is compared in the methods that have both. The methods disagree on it if two put it in opposite orders, each by more than any stated margin, and it's otherwise too close to tell if one is within that margin. Signs are counted likewise. A percentage is null where the mean size is within the margin. Agreement between methods doesn't show that they're right.", "quantities": [{"quantity": "the barrier from the lowest earlier minimum on the surface to the saddle, in eV", "methods_and_checks": [{"for": ["α-cristobalite SiO₂(101) with 4.9 single silanols per nm²"], "about": "Plane-wave PAW DFT on slabs in VASP 6.6.1, with no zero-point terms. A learned potential proposed the structures, r²SCAN+rVV10 converged them, and any other method is a single point on those. This sort of step missed our check against measurements. Against 4 measured apparent activation energies, of silanes with silica's OH and of water with Al–CH₃, with zero-point terms added, r²SCAN+rVV10 was off by 0.27 eV on average (31% of their mean size), and too low in 2. On the same structures the error was 0.26 eV (30%) in HSE06-D3(BJ), 0.28 eV (33%) in rev-vdW-DF2, 0.48 eV (56%) in RPBE. Of 5 differences over 0.3 eV between those cases, r²SCAN+rVV10 had the right sign in 3, and was off by 0.45 eV (55%) on average. One reference was measured in supercritical CO₂, and one is our slope through two measured rates. No barrier of a metal precursor, or on a nitride, was checked. As a rough test of energies, one molecule's ligand exchanges in r²SCAN+rVV10 released this share of a whole cycle's measured heat, which includes the film's condensation: 72% for Al₂O₃. These checks, and any counts of repeated searches, are from calculations in our DFT code, another code. On our DFT code's structures for 81 cases, VASP's barriers and energies differed from that code's by a mean 0.016 eV in r²SCAN+rVV10 (1.4% of their mean size), by 0.009 eV or less in HSE06-D3(BJ) and RPBE (under 1%), and by 0.031 eV in rev-vdW-DF2 (3%). In the 38 quickest of 64 cases that were repeated whole, r²SCAN+rVV10's values differed by a median 0.013 eV (1%). But three of those searches ended with another path or site, and had values up to fourfold, or 1.5 eV, apart. RPBE has no dispersion term, so can put a state that dispersion binds, as it does a large adsorbed molecule, far too high. The methods' agreement is therefore also counted without it. A value “on a cluster” is a hybrid's on the slab, corrected to the named method on a cluster that is cut from it, and so isn't independent of that hybrid's."}, {"for": ["β-Si₃N₄(0001) with 6.0 NH₂ and 6.0 NH per nm²"], "about": "Plane-wave PAW DFT on slabs in VASP 6.6.1, with no zero-point terms. A learned potential proposed the structures, r²SCAN+rVV10 converged them, and any other method is a single point on those. This sort of step missed our check against measurements. Against 4 measured apparent activation energies, of silanes with silica's OH and of water with Al–CH₃, with zero-point terms added, r²SCAN+rVV10 was off by 0.27 eV on average (31% of their mean size), and too low in 2. On the same structures the error was 0.26 eV (30%) in HSE06-D3(BJ), 0.28 eV (33%) in rev-vdW-DF2, 0.48 eV (56%) in RPBE. Of 5 differences over 0.3 eV between those cases, r²SCAN+rVV10 had the right sign in 3, and was off by 0.45 eV (55%) on average. One reference was measured in supercritical CO₂, and one is our slope through two measured rates. No barrier of a metal precursor, or on a nitride, was checked. As a rough test of energies, one molecule's ligand exchanges in r²SCAN+rVV10 released this share of a whole cycle's measured heat, which includes the film's condensation: 72% for Al₂O₃. These checks, and any counts of repeated searches, are from calculations in our DFT code, another code. On our DFT code's structures for 81 cases, VASP's barriers and energies differed from that code's by a mean 0.016 eV in r²SCAN+rVV10 (1.4% of their mean size), by 0.009 eV or less in HSE06-D3(BJ) and RPBE (under 1%), and by 0.031 eV in rev-vdW-DF2 (3%). In the 38 quickest of 64 cases that were repeated whole, r²SCAN+rVV10's values differed by a median 0.013 eV (1%). But three of those searches ended with another path or site, and had values up to fourfold, or 1.5 eV, apart. RPBE has no dispersion term, so can put a state that dispersion binds, as it does a large adsorbed molecule, far too high. The methods' agreement is therefore also counted without it."}], "members": [{"member": "α-cristobalite SiO₂(101) with 4.9 single silanols per nm²", "note": "Its own record lists a doubt.", "r²SCAN+rVV10": 0.72, "CCSD(T) on a cluster": 0.9, "HSE06-D3(BJ)": 0.77, "rev-vdW-DF2": 0.68, "RPBE": 0.65, "ωB97M-V on a cluster": 0.94}, {"member": "β-Si₃N₄(0001) with 6.0 NH₂ and 6.0 NH per nm²", "note": "Its own record lists a doubt.", "r²SCAN+rVV10": 0.57, "HSE06-D3(BJ)": 0.59, "rev-vdW-DF2": 0.58, "RPBE": 0.62}], "agreement": {"margin": 0.03, "all methods but CCSD(T) on a cluster and RPBE and ωB97M-V on a cluster": {"on_each_member's_sign": {"agree": 2, "disagree": 0}, "on_each_pair's_order": {"agree": 1, "disagree": 0}}, "all methods": {"on_each_member's_sign": {"agree": 2, "disagree": 0}, "on_each_pair's_order": {"agree": 0, "disagree": 0, "too_close_to_tell": 1}}, "HSE06-D3(BJ) against r²SCAN+rVV10": {"on_each_member's_sign": {"agree": 2, "disagree": 0}, "on_each_pair's_order": {"agree": 1, "disagree": 0}, "mean_difference": 0.035, "mean_absolute_difference_as_percent_of_the_mean_size": 5.4, "mean_absolute_difference_in_changes_between_members_as_percent_of_their_mean_size": 20.0}, "rev-vdW-DF2 against r²SCAN+rVV10": {"on_each_member's_sign": {"agree": 2, "disagree": 0}, "on_each_pair's_order": {"agree": 1, "disagree": 0}, "mean_difference": -0.015, "mean_absolute_difference_as_percent_of_the_mean_size": 3.9, "mean_absolute_difference_in_changes_between_members_as_percent_of_their_mean_size": 33.3}, "RPBE against r²SCAN+rVV10": {"on_each_member's_sign": {"agree": 2, "disagree": 0}, "on_each_pair's_order": {"agree": 0, "disagree": 0, "too_close_to_tell": 1}, "mean_difference": -0.01, "mean_absolute_difference_as_percent_of_the_mean_size": 9.3, "mean_absolute_difference_in_changes_between_members_as_percent_of_their_mean_size": 80.0}}}, {"quantity": "the largest rise on the whole way from the reactants to the products, any desorption included, in eV", "methods_and_checks": [{"for": ["α-cristobalite SiO₂(101) with 4.9 single silanols per nm²"], "about": "Plane-wave PAW DFT on slabs in VASP 6.6.1, with no zero-point terms. A learned potential proposed the structures, r²SCAN+rVV10 converged them, and any other method is a single point on those. This sort of step missed our check against measurements. Against 4 measured apparent activation energies, of silanes with silica's OH and of water with Al–CH₃, with zero-point terms added, r²SCAN+rVV10 was off by 0.27 eV on average (31% of their mean size), and too low in 2. On the same structures the error was 0.26 eV (30%) in HSE06-D3(BJ), 0.28 eV (33%) in rev-vdW-DF2, 0.48 eV (56%) in RPBE. Of 5 differences over 0.3 eV between those cases, r²SCAN+rVV10 had the right sign in 3, and was off by 0.45 eV (55%) on average. One reference was measured in supercritical CO₂, and one is our slope through two measured rates. No barrier of a metal precursor, or on a nitride, was checked. As a rough test of energies, one molecule's ligand exchanges in r²SCAN+rVV10 released this share of a whole cycle's measured heat, which includes the film's condensation: 72% for Al₂O₃. These checks, and any counts of repeated searches, are from calculations in our DFT code, another code. On our DFT code's structures for 81 cases, VASP's barriers and energies differed from that code's by a mean 0.016 eV in r²SCAN+rVV10 (1.4% of their mean size), by 0.009 eV or less in HSE06-D3(BJ) and RPBE (under 1%), and by 0.031 eV in rev-vdW-DF2 (3%). In the 38 quickest of 64 cases that were repeated whole, r²SCAN+rVV10's values differed by a median 0.013 eV (1%). But three of those searches ended with another path or site, and had values up to fourfold, or 1.5 eV, apart. RPBE has no dispersion term, so can put a state that dispersion binds, as it does a large adsorbed molecule, far too high. The methods' agreement is therefore also counted without it. A value “on a cluster” is a hybrid's on the slab, corrected to the named method on a cluster that is cut from it, and so isn't independent of that hybrid's."}, {"for": ["β-Si₃N₄(0001) with 6.0 NH₂ and 6.0 NH per nm²"], "about": "Plane-wave PAW DFT on slabs in VASP 6.6.1, with no zero-point terms. A learned potential proposed the structures, r²SCAN+rVV10 converged them, and any other method is a single point on those. This sort of step missed our check against measurements. Against 4 measured apparent activation energies, of silanes with silica's OH and of water with Al–CH₃, with zero-point terms added, r²SCAN+rVV10 was off by 0.27 eV on average (31% of their mean size), and too low in 2. On the same structures the error was 0.26 eV (30%) in HSE06-D3(BJ), 0.28 eV (33%) in rev-vdW-DF2, 0.48 eV (56%) in RPBE. Of 5 differences over 0.3 eV between those cases, r²SCAN+rVV10 had the right sign in 3, and was off by 0.45 eV (55%) on average. One reference was measured in supercritical CO₂, and one is our slope through two measured rates. No barrier of a metal precursor, or on a nitride, was checked. As a rough test of energies, one molecule's ligand exchanges in r²SCAN+rVV10 released this share of a whole cycle's measured heat, which includes the film's condensation: 72% for Al₂O₃. These checks, and any counts of repeated searches, are from calculations in our DFT code, another code. On our DFT code's structures for 81 cases, VASP's barriers and energies differed from that code's by a mean 0.016 eV in r²SCAN+rVV10 (1.4% of their mean size), by 0.009 eV or less in HSE06-D3(BJ) and RPBE (under 1%), and by 0.031 eV in rev-vdW-DF2 (3%). In the 38 quickest of 64 cases that were repeated whole, r²SCAN+rVV10's values differed by a median 0.013 eV (1%). But three of those searches ended with another path or site, and had values up to fourfold, or 1.5 eV, apart. RPBE has no dispersion term, so can put a state that dispersion binds, as it does a large adsorbed molecule, far too high. The methods' agreement is therefore also counted without it."}], "members": [{"member": "α-cristobalite SiO₂(101) with 4.9 single silanols per nm²", "note": "Its own record lists a doubt.", "r²SCAN+rVV10": 1.27, "CCSD(T) on a cluster": 1.14, "HSE06-D3(BJ)": 1.23, "rev-vdW-DF2": 1.17, "RPBE": 0.65, "ωB97M-V on a cluster": 1.22}, {"member": "β-Si₃N₄(0001) with 6.0 NH₂ and 6.0 NH per nm²", "note": "Its own record lists a doubt.", "r²SCAN+rVV10": 1.04, "HSE06-D3(BJ)": 1.01, "rev-vdW-DF2": 0.97, "RPBE": 0.67}], "agreement": {"margin": 0.03, "all methods but CCSD(T) on a cluster and RPBE and ωB97M-V on a cluster": {"on_each_member's_sign": {"agree": 2, "disagree": 0}, "on_each_pair's_order": {"agree": 1, "disagree": 0}}, "all methods": {"on_each_member's_sign": {"agree": 2, "disagree": 0}, "on_each_pair's_order": {"agree": 0, "disagree": 0, "too_close_to_tell": 1}}, "HSE06-D3(BJ) against r²SCAN+rVV10": {"on_each_member's_sign": {"agree": 2, "disagree": 0}, "on_each_pair's_order": {"agree": 1, "disagree": 0}, "mean_difference": -0.035, "mean_absolute_difference_as_percent_of_the_mean_size": 3.0, "mean_absolute_difference_in_changes_between_members_as_percent_of_their_mean_size": 4.3}, "rev-vdW-DF2 against r²SCAN+rVV10": {"on_each_member's_sign": {"agree": 2, "disagree": 0}, "on_each_pair's_order": {"agree": 1, "disagree": 0}, "mean_difference": -0.085, "mean_absolute_difference_as_percent_of_the_mean_size": 7.4, "mean_absolute_difference_in_changes_between_members_as_percent_of_their_mean_size": 13.0}, "RPBE against r²SCAN+rVV10": {"on_each_member's_sign": {"agree": 2, "disagree": 0}, "on_each_pair's_order": {"agree": 0, "disagree": 0, "too_close_to_tell": 1}, "mean_difference": -0.495, "mean_absolute_difference_as_percent_of_the_mean_size": 42.9, "mean_absolute_difference_in_changes_between_members_as_percent_of_their_mean_size": 108.7}}}, {"quantity": "the saddle's energy from the gas, in eV", "methods_and_checks": [{"for": ["α-cristobalite SiO₂(101) with 4.9 single silanols per nm²"], "about": "Plane-wave PAW DFT on slabs in VASP 6.6.1, with no zero-point terms. A learned potential proposed the structures, r²SCAN+rVV10 converged them, and any other method is a single point on those. This sort of step missed our check against measurements. Against 4 measured apparent activation energies, of silanes with silica's OH and of water with Al–CH₃, with zero-point terms added, r²SCAN+rVV10 was off by 0.27 eV on average (31% of their mean size), and too low in 2. On the same structures the error was 0.26 eV (30%) in HSE06-D3(BJ), 0.28 eV (33%) in rev-vdW-DF2, 0.48 eV (56%) in RPBE. Of 5 differences over 0.3 eV between those cases, r²SCAN+rVV10 had the right sign in 3, and was off by 0.45 eV (55%) on average. One reference was measured in supercritical CO₂, and one is our slope through two measured rates. No barrier of a metal precursor, or on a nitride, was checked. As a rough test of energies, one molecule's ligand exchanges in r²SCAN+rVV10 released this share of a whole cycle's measured heat, which includes the film's condensation: 72% for Al₂O₃. These checks, and any counts of repeated searches, are from calculations in our DFT code, another code. On our DFT code's structures for 81 cases, VASP's barriers and energies differed from that code's by a mean 0.016 eV in r²SCAN+rVV10 (1.4% of their mean size), by 0.009 eV or less in HSE06-D3(BJ) and RPBE (under 1%), and by 0.031 eV in rev-vdW-DF2 (3%). In the 38 quickest of 64 cases that were repeated whole, r²SCAN+rVV10's values differed by a median 0.013 eV (1%). But three of those searches ended with another path or site, and had values up to fourfold, or 1.5 eV, apart. RPBE has no dispersion term, so can put a state that dispersion binds, as it does a large adsorbed molecule, far too high. The methods' agreement is therefore also counted without it. A value “on a cluster” is a hybrid's on the slab, corrected to the named method on a cluster that is cut from it, and so isn't independent of that hybrid's."}, {"for": ["β-Si₃N₄(0001) with 6.0 NH₂ and 6.0 NH per nm²"], "about": "Plane-wave PAW DFT on slabs in VASP 6.6.1, with no zero-point terms. A learned potential proposed the structures, r²SCAN+rVV10 converged them, and any other method is a single point on those. This sort of step missed our check against measurements. Against 4 measured apparent activation energies, of silanes with silica's OH and of water with Al–CH₃, with zero-point terms added, r²SCAN+rVV10 was off by 0.27 eV on average (31% of their mean size), and too low in 2. On the same structures the error was 0.26 eV (30%) in HSE06-D3(BJ), 0.28 eV (33%) in rev-vdW-DF2, 0.48 eV (56%) in RPBE. Of 5 differences over 0.3 eV between those cases, r²SCAN+rVV10 had the right sign in 3, and was off by 0.45 eV (55%) on average. One reference was measured in supercritical CO₂, and one is our slope through two measured rates. No barrier of a metal precursor, or on a nitride, was checked. As a rough test of energies, one molecule's ligand exchanges in r²SCAN+rVV10 released this share of a whole cycle's measured heat, which includes the film's condensation: 72% for Al₂O₃. These checks, and any counts of repeated searches, are from calculations in our DFT code, another code. On our DFT code's structures for 81 cases, VASP's barriers and energies differed from that code's by a mean 0.016 eV in r²SCAN+rVV10 (1.4% of their mean size), by 0.009 eV or less in HSE06-D3(BJ) and RPBE (under 1%), and by 0.031 eV in rev-vdW-DF2 (3%). In the 38 quickest of 64 cases that were repeated whole, r²SCAN+rVV10's values differed by a median 0.013 eV (1%). But three of those searches ended with another path or site, and had values up to fourfold, or 1.5 eV, apart. RPBE has no dispersion term, so can put a state that dispersion binds, as it does a large adsorbed molecule, far too high. The methods' agreement is therefore also counted without it."}], "members": [{"member": "α-cristobalite SiO₂(101) with 4.9 single silanols per nm²", "note": "Its own record lists a doubt.", "r²SCAN+rVV10": -0.28, "CCSD(T) on a cluster": 0.02, "HSE06-D3(BJ)": -0.17, "rev-vdW-DF2": -0.22, "RPBE": 0.51, "ωB97M-V on a cluster": 0.02}, {"member": "β-Si₃N₄(0001) with 6.0 NH₂ and 6.0 NH per nm²", "note": "Its own record lists a doubt.", "r²SCAN+rVV10": -0.1, "HSE06-D3(BJ)": -0.01, "rev-vdW-DF2": -0.03, "RPBE": 0.67}], "agreement": {"margin": 0.03, "all methods but CCSD(T) on a cluster and RPBE and ωB97M-V on a cluster": {"on_each_member's_sign": {"agree": 1, "disagree": 0, "too_close_to_tell": 1}, "on_each_pair's_order": {"agree": 1, "disagree": 0}}, "all methods": {"on_each_member's_sign": {"agree": 0, "disagree": 2}, "on_each_pair's_order": {"agree": 1, "disagree": 0}}, "HSE06-D3(BJ) against r²SCAN+rVV10": {"on_each_member's_sign": {"agree": 1, "disagree": 0, "too_close_to_tell": 1}, "on_each_pair's_order": {"agree": 1, "disagree": 0}, "mean_difference": 0.1, "mean_absolute_difference_as_percent_of_the_mean_size": 52.6, "mean_absolute_difference_in_changes_between_members_as_percent_of_their_mean_size": 11.1}, "rev-vdW-DF2 against r²SCAN+rVV10": {"on_each_member's_sign": {"agree": 1, "disagree": 0, "too_close_to_tell": 1}, "on_each_pair's_order": {"agree": 1, "disagree": 0}, "mean_difference": 0.065, "mean_absolute_difference_as_percent_of_the_mean_size": 34.2, "mean_absolute_difference_in_changes_between_members_as_percent_of_their_mean_size": 5.6}, "RPBE against r²SCAN+rVV10": {"on_each_member's_sign": {"agree": 0, "disagree": 2}, "on_each_pair's_order": {"agree": 1, "disagree": 0}, "mean_difference": 0.78, "mean_absolute_difference_as_percent_of_the_mean_size": 410.5, "mean_absolute_difference_in_changes_between_members_as_percent_of_their_mean_size": 11.1}}}, {"quantity": "the adsorption energy, in eV", "methods_and_checks": [{"for": ["α-cristobalite SiO₂(101) with 4.9 single silanols per nm²"], "about": "Plane-wave PAW DFT on slabs in VASP 6.6.1, with no zero-point terms. A learned potential proposed the structures, r²SCAN+rVV10 converged them, and any other method is a single point on those. This sort of step missed our check against measurements. Against 4 measured apparent activation energies, of silanes with silica's OH and of water with Al–CH₃, with zero-point terms added, r²SCAN+rVV10 was off by 0.27 eV on average (31% of their mean size), and too low in 2. On the same structures the error was 0.26 eV (30%) in HSE06-D3(BJ), 0.28 eV (33%) in rev-vdW-DF2, 0.48 eV (56%) in RPBE. Of 5 differences over 0.3 eV between those cases, r²SCAN+rVV10 had the right sign in 3, and was off by 0.45 eV (55%) on average. One reference was measured in supercritical CO₂, and one is our slope through two measured rates. No barrier of a metal precursor, or on a nitride, was checked. As a rough test of energies, one molecule's ligand exchanges in r²SCAN+rVV10 released this share of a whole cycle's measured heat, which includes the film's condensation: 72% for Al₂O₃. These checks, and any counts of repeated searches, are from calculations in our DFT code, another code. On our DFT code's structures for 81 cases, VASP's barriers and energies differed from that code's by a mean 0.016 eV in r²SCAN+rVV10 (1.4% of their mean size), by 0.009 eV or less in HSE06-D3(BJ) and RPBE (under 1%), and by 0.031 eV in rev-vdW-DF2 (3%). In the 38 quickest of 64 cases that were repeated whole, r²SCAN+rVV10's values differed by a median 0.013 eV (1%). But three of those searches ended with another path or site, and had values up to fourfold, or 1.5 eV, apart. RPBE has no dispersion term, so can put a state that dispersion binds, as it does a large adsorbed molecule, far too high. The methods' agreement is therefore also counted without it. A value “on a cluster” is a hybrid's on the slab, corrected to the named method on a cluster that is cut from it, and so isn't independent of that hybrid's."}, {"for": ["β-Si₃N₄(0001) with 6.0 NH₂ and 6.0 NH per nm²"], "about": "Plane-wave PAW DFT on slabs in VASP 6.6.1, with no zero-point terms. A learned potential proposed the structures, r²SCAN+rVV10 converged them, and any other method is a single point on those. This sort of step missed our check against measurements. Against 4 measured apparent activation energies, of silanes with silica's OH and of water with Al–CH₃, with zero-point terms added, r²SCAN+rVV10 was off by 0.27 eV on average (31% of their mean size), and too low in 2. On the same structures the error was 0.26 eV (30%) in HSE06-D3(BJ), 0.28 eV (33%) in rev-vdW-DF2, 0.48 eV (56%) in RPBE. Of 5 differences over 0.3 eV between those cases, r²SCAN+rVV10 had the right sign in 3, and was off by 0.45 eV (55%) on average. One reference was measured in supercritical CO₂, and one is our slope through two measured rates. No barrier of a metal precursor, or on a nitride, was checked. As a rough test of energies, one molecule's ligand exchanges in r²SCAN+rVV10 released this share of a whole cycle's measured heat, which includes the film's condensation: 72% for Al₂O₃. These checks, and any counts of repeated searches, are from calculations in our DFT code, another code. On our DFT code's structures for 81 cases, VASP's barriers and energies differed from that code's by a mean 0.016 eV in r²SCAN+rVV10 (1.4% of their mean size), by 0.009 eV or less in HSE06-D3(BJ) and RPBE (under 1%), and by 0.031 eV in rev-vdW-DF2 (3%). In the 38 quickest of 64 cases that were repeated whole, r²SCAN+rVV10's values differed by a median 0.013 eV (1%). But three of those searches ended with another path or site, and had values up to fourfold, or 1.5 eV, apart. RPBE has no dispersion term, so can put a state that dispersion binds, as it does a large adsorbed molecule, far too high. The methods' agreement is therefore also counted without it."}], "members": [{"member": "α-cristobalite SiO₂(101) with 4.9 single silanols per nm²", "note": "Its own record lists a doubt.", "r²SCAN+rVV10": -1.01, "CCSD(T) on a cluster": -0.88, "HSE06-D3(BJ)": -0.94, "rev-vdW-DF2": -0.9, "RPBE": -0.14, "ωB97M-V on a cluster": -0.92}, {"member": "β-Si₃N₄(0001) with 6.0 NH₂ and 6.0 NH per nm²", "note": "Its own record lists a doubt.", "r²SCAN+rVV10": -0.67, "HSE06-D3(BJ)": -0.59, "rev-vdW-DF2": -0.6, "RPBE": 0.06}], "agreement": {"margin": 0.03, "all methods but CCSD(T) on a cluster and RPBE and ωB97M-V on a cluster": {"on_each_member's_sign": {"agree": 2, "disagree": 0}, "on_each_pair's_order": {"agree": 1, "disagree": 0}}, "all methods": {"on_each_member's_sign": {"agree": 1, "disagree": 1}, "on_each_pair's_order": {"agree": 1, "disagree": 0}}, "HSE06-D3(BJ) against r²SCAN+rVV10": {"on_each_member's_sign": {"agree": 2, "disagree": 0}, "on_each_pair's_order": {"agree": 1, "disagree": 0}, "mean_difference": 0.075, "mean_absolute_difference_as_percent_of_the_mean_size": 8.9, "mean_absolute_difference_in_changes_between_members_as_percent_of_their_mean_size": 2.9}, "rev-vdW-DF2 against r²SCAN+rVV10": {"on_each_member's_sign": {"agree": 2, "disagree": 0}, "on_each_pair's_order": {"agree": 1, "disagree": 0}, "mean_difference": 0.09, "mean_absolute_difference_as_percent_of_the_mean_size": 10.7, "mean_absolute_difference_in_changes_between_members_as_percent_of_their_mean_size": 11.8}, "RPBE against r²SCAN+rVV10": {"on_each_member's_sign": {"agree": 1, "disagree": 1}, "on_each_pair's_order": {"agree": 1, "disagree": 0}, "mean_difference": 0.8, "mean_absolute_difference_as_percent_of_the_mean_size": 95.2, "mean_absolute_difference_in_changes_between_members_as_percent_of_their_mean_size": 41.2}}}, {"quantity": "the reaction energy, in eV", "methods_and_checks": [{"for": ["α-cristobalite SiO₂(101) with 4.9 single silanols per nm²"], "about": "Plane-wave PAW DFT on slabs in VASP 6.6.1, with no zero-point terms. A learned potential proposed the structures, r²SCAN+rVV10 converged them, and any other method is a single point on those. This sort of step missed our check against measurements. Against 4 measured apparent activation energies, of silanes with silica's OH and of water with Al–CH₃, with zero-point terms added, r²SCAN+rVV10 was off by 0.27 eV on average (31% of their mean size), and too low in 2. On the same structures the error was 0.26 eV (30%) in HSE06-D3(BJ), 0.28 eV (33%) in rev-vdW-DF2, 0.48 eV (56%) in RPBE. Of 5 differences over 0.3 eV between those cases, r²SCAN+rVV10 had the right sign in 3, and was off by 0.45 eV (55%) on average. One reference was measured in supercritical CO₂, and one is our slope through two measured rates. No barrier of a metal precursor, or on a nitride, was checked. As a rough test of energies, one molecule's ligand exchanges in r²SCAN+rVV10 released this share of a whole cycle's measured heat, which includes the film's condensation: 72% for Al₂O₃. These checks, and any counts of repeated searches, are from calculations in our DFT code, another code. On our DFT code's structures for 81 cases, VASP's barriers and energies differed from that code's by a mean 0.016 eV in r²SCAN+rVV10 (1.4% of their mean size), by 0.009 eV or less in HSE06-D3(BJ) and RPBE (under 1%), and by 0.031 eV in rev-vdW-DF2 (3%). In the 38 quickest of 64 cases that were repeated whole, r²SCAN+rVV10's values differed by a median 0.013 eV (1%). But three of those searches ended with another path or site, and had values up to fourfold, or 1.5 eV, apart. RPBE has no dispersion term, so can put a state that dispersion binds, as it does a large adsorbed molecule, far too high. The methods' agreement is therefore also counted without it. A value “on a cluster” is a hybrid's on the slab, corrected to the named method on a cluster that is cut from it, and so isn't independent of that hybrid's."}, {"for": ["β-Si₃N₄(0001) with 6.0 NH₂ and 6.0 NH per nm²"], "about": "Plane-wave PAW DFT on slabs in VASP 6.6.1, with no zero-point terms. A learned potential proposed the structures, r²SCAN+rVV10 converged them, and any other method is a single point on those. This sort of step missed our check against measurements. Against 4 measured apparent activation energies, of silanes with silica's OH and of water with Al–CH₃, with zero-point terms added, r²SCAN+rVV10 was off by 0.27 eV on average (31% of their mean size), and too low in 2. On the same structures the error was 0.26 eV (30%) in HSE06-D3(BJ), 0.28 eV (33%) in rev-vdW-DF2, 0.48 eV (56%) in RPBE. Of 5 differences over 0.3 eV between those cases, r²SCAN+rVV10 had the right sign in 3, and was off by 0.45 eV (55%) on average. One reference was measured in supercritical CO₂, and one is our slope through two measured rates. No barrier of a metal precursor, or on a nitride, was checked. As a rough test of energies, one molecule's ligand exchanges in r²SCAN+rVV10 released this share of a whole cycle's measured heat, which includes the film's condensation: 72% for Al₂O₃. These checks, and any counts of repeated searches, are from calculations in our DFT code, another code. On our DFT code's structures for 81 cases, VASP's barriers and energies differed from that code's by a mean 0.016 eV in r²SCAN+rVV10 (1.4% of their mean size), by 0.009 eV or less in HSE06-D3(BJ) and RPBE (under 1%), and by 0.031 eV in rev-vdW-DF2 (3%). In the 38 quickest of 64 cases that were repeated whole, r²SCAN+rVV10's values differed by a median 0.013 eV (1%). But three of those searches ended with another path or site, and had values up to fourfold, or 1.5 eV, apart. RPBE has no dispersion term, so can put a state that dispersion binds, as it does a large adsorbed molecule, far too high. The methods' agreement is therefore also counted without it."}], "members": [{"member": "α-cristobalite SiO₂(101) with 4.9 single silanols per nm²", "note": "Its own record lists a doubt.", "r²SCAN+rVV10": -0.11, "HSE06-D3(BJ)": -0.07, "rev-vdW-DF2": -0.12, "RPBE": 0.14}, {"member": "β-Si₃N₄(0001) with 6.0 NH₂ and 6.0 NH per nm²", "note": "Its own record lists a doubt.", "r²SCAN+rVV10": 0.27, "HSE06-D3(BJ)": 0.34, "rev-vdW-DF2": 0.29, "RPBE": 0.51}], "agreement": {"margin": 0.03, "all methods but RPBE": {"on_each_member's_sign": {"agree": 2, "disagree": 0}, "on_each_pair's_order": {"agree": 1, "disagree": 0}}, "all methods": {"on_each_member's_sign": {"agree": 1, "disagree": 1}, "on_each_pair's_order": {"agree": 1, "disagree": 0}}, "HSE06-D3(BJ) against r²SCAN+rVV10": {"on_each_member's_sign": {"agree": 2, "disagree": 0}, "on_each_pair's_order": {"agree": 1, "disagree": 0}, "mean_difference": 0.055, "mean_absolute_difference_as_percent_of_the_mean_size": 28.9, "mean_absolute_difference_in_changes_between_members_as_percent_of_their_mean_size": 7.9}, "rev-vdW-DF2 against r²SCAN+rVV10": {"on_each_member's_sign": {"agree": 2, "disagree": 0}, "on_each_pair's_order": {"agree": 1, "disagree": 0}, "mean_difference": 0.005, "mean_absolute_difference_as_percent_of_the_mean_size": 7.9, "mean_absolute_difference_in_changes_between_members_as_percent_of_their_mean_size": 7.9}, "RPBE against r²SCAN+rVV10": {"on_each_member's_sign": {"agree": 1, "disagree": 1}, "on_each_pair's_order": {"agree": 1, "disagree": 0}, "mean_difference": 0.245, "mean_absolute_difference_as_percent_of_the_mean_size": 128.9, "mean_absolute_difference_in_changes_between_members_as_percent_of_their_mean_size": 2.6}}}]}